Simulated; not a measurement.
{"formula": "LiGaO2", "space_group": "Pna2_1", "property": "band gap", "method": {"name": "HSE06, without phonons or spin–orbit coupling, but for the values that name the coupling", "program": "our DFT code"}, "caution": "The crystal's structure or ground state is in some doubt; see the notes after the results.", "values": {"band_gap_eV": 5.09, "gap_type": "direct", "valence_top_at": "Γ", "conduction_bottom_at": "Γ", "least_direct_gap_eV": 5.09, "band_gap_with_spin_orbit_eV": 5.09}, "measured": ["The measured optical gap is 5.6 eV, at an unstated temperature, on a sample made by ion exchange, taken here to be of the form with space group Pna2_1 (Omata et al., Meeting Abstracts (Electrochemical Society), 2016).", "The measured optical gap is 5.93 eV, for light polarised along c, the lowest exciton, at an unstated temperature, by photoluminescence excitation, taken here to be of the form with space group Pna2_1 (quoted by Dadkhah et al., arXiv:2302.03150, 2023). In this crystal's measurements the axes have been renamed where needed, so that they should be the calculated cell's. The papers may name them otherwise.", "A measured optical gap includes the effect of vibrations, which usually narrow it, by as much as 1 eV in the widest gaps. The exciton's binding lowers it too, and only some calculations include that. It can lie above a calculated one where the gap is indirect or forbidden, or where it is read from a Tauc plot, which depends on the kind of transition that is assumed.", "Measured: band gap 5.6 eV (orthorhombic).", "Measured: band gap 5.2 eV."], "structure": {"cell": {"a": 5.395, "b": 6.351, "c": 5.008}, "sites": [["Li", "4a", 0.0821, 0.1244, 0], ["Ga", "4a", 0.0827, 0.6261, -0.0043], ["O", "4a", 0.0699, 0.6133, 0.6259], ["O", "4a", 0.0912, 0.1375, 0.6052]], "relaxed_in": "r²SCAN", "starting_structure": "a measured one from the Crystallography Open Database"}, "ground_state": {"method": "r²SCAN", "program": "our DFT code", "energy_above_hull_meV_per_atom": 0, "band_gap_eV": 3.97, "magnetic_order": "none"}, "notes_on_the_results": {"notes": ["Spin–orbit coupling doesn't change the gap in r²SCAN on this structure, and so is taken not to change HSE06's.", "The remaining notes are on the crystal's structure and ground state.", "Only estimates put some other structures of this formula higher, so one may still be lower. They rest partly on a stored DFT result in ABINIT's r²SCAN, shifted by a fit to the scale of our DFT code's r²SCAN, and partly on a structure that a learned potential relaxed, and DFT didn't."], "on_the_method": {"known_error": "In our tests on crystals other than halides to which it gave 4 to 6 eV, HSE06 missed 14 measured band gaps by 0.4 eV on average, nearly always too narrow, and 28 edges of absorption by as much, either way."}}, "run_times": {"this_property": ["Our DFT code, HSE06 single point with band energies (16 atoms, 36 k-points, bands at 4 k-points): 14 s on 16 vCPUs (AMD EPYC).", "Our DFT code, r²SCAN+SOC single point with band energies (16 atoms, 54 k-points, with a search for the band edges over many further k-points): 36 s on 16 vCPUs (AMD EPYC).", "Together these used 13 vCPU-minutes.", "Of these, the runs added for a study of the band edges with spin–orbit coupling (methods run: r²SCAN+SOC) used 9.6 vCPU-minutes.", "A calculation may also rest on runs that weren't added for it."]}}